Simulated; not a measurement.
{"formula": "Rb6ThF12", "space_group": "R-3", "property": "relaxed structure and formation energy", "method": {"name": "r²SCAN", "program": "our DFT code", "known_error": "On oxides and halides in our tests, it missed measured formation enthalpies by 0.07 eV per atom and volumes by 1% on average. Its competing phases and elements may have used any of our builds. Put on one zero, their energies agreed within 0.13 meV per atom in nine of ten, but about one magnetic run in fifty ended in another state."}, "notes": ["The values with spin–orbit coupling rest on a further run, with no atom moved and the spins started along c. All the others leave it out. In our tests on ThN and ThTe, the coupling raised the formation energy by 0.01 eV per atom in our DFT code, but by 0.06 and 0.03 in VASP.", "The hull is built from a list of measured and predicted phases of these elements, in the same method. Most of those were relaxed by a learned potential and then loosely by DFT, which in a few left the potential's cell as it was.", "In our tests the cohesive energies of Th to Cm missed by up to 1 eV per atom.", "The states at the Fermi level are averaged over about 0.1 eV.", "A label such as F1 counts that element's sites, in the structure's order.", "The formation energy is relative to bcc Rb, fcc Th and F₂ molecules.", "Our list of phases has no other structure of this formula, so none was compared.", "Thorium has no stable isotope, so this crystal is radioactive.", "r²SCAN can give a metal moments that are too large, or that the real one lacks, and can choose the wrong order."], "caution": "Some of these results are doubtful; see the notes after them.", "values": {"formation_energy_eV_per_atom": -2.976, "energy_above_hull_meV_per_atom": 111, "cohesive_energy_eV_per_atom": 4.08, "band_gap_eV": 0.0, "states_at_fermi_level_per_eV_per_atom": 0.78, "unenhanced_sommerfeld_coefficient_mJ_per_K2_per_mol_of_atoms": 1.83, "density_g_per_cm3": 3.66, "volume_Å3_per_atom": 23.22, "magnetic_order": "ferromagnetic", "kind_of_order_is_decided_in_this_method": false, "net_moment_μB_per_formula_unit": 2.0, "formation_energy_with_spin_orbit_eV_per_atom": -2.977, "band_gap_with_spin_orbit_eV": 0.0, "states_at_fermi_level_with_spin_orbit_per_eV_per_atom": 0.78, "dimensions_of_bonding": 3, "is_polar": false, "nearest_neighbours_Å": {"Th–F": 2.24, "F–F": 2.42, "Rb–F": 2.74}, "neighbours": {"Rb": "7 F at 2.74 to 2.98 Å", "Th": "6 F at 2.24 Å [ThF₆ octahedron, angles 84 to 96°]", "F1": "1 Th at 2.24 Å and 3 Rb (1 at 2.84, 1 at 2.97 and 1 at 2.98 Å)", "F2": "1 F at 2.42 Å and 4 Rb at 2.74 to 2.83 Å"}, "lowest_mixture_of_other_formulas": [{"formula": "Rb5ThF9", "space_group": "Cmc2_1", "share_of_atoms": 0.526, "formation_energy_eV_per_atom": -3.48, "structure_is_by_analogy": true}, {"formula": "RbF2", "space_group": "I4/mmm", "share_of_atoms": 0.316, "formation_energy_eV_per_atom": -2.038, "structure_is_from": "Alexandria"}, {"formula": "Rb2ThF6", "space_group": "P-62m", "share_of_atoms": 0.158, "formation_energy_eV_per_atom": -3.876, "structure_is_from": "the Materials Project"}], "energy_above_that_mixture_meV_per_atom": 111}, "structure": {"cell": {"a": 11.891, "c": 10.806}, "sites": [["Rb", "18f", 0.0708, 0.2646, 0.6443], ["Th", "3a", 0, 0, 0], ["F", "18f", 0.0459, 0.1789, 0.893], ["F", "18f", 0.0691, 0.2505, 0.3832]], "relaxed_in": "r²SCAN", "before_relaxation": {"source": "a calculated one from the Alexandria database", "space_group": "R-3", "cell": {"a": 12.038, "c": 11.108}, "sites": [["Rb", "18f", 0.0679, 0.2614, 0.6473], ["Th", "3a", 0, 0, 0], ["F", "18f", 0.046, 0.1764, 0.8933], ["F", "18f", 0.0667, 0.2493, 0.3891]]}}, "notes_on_the_results": {"notes": ["DFT reaches this structure both by itself and after a learned potential has taken the relaxation's first steps. No distortion of lower symmetry was looked for, except any that an order of spins or orbitals brings, so the crystal may be unstable against one.", "The magnetic order is undecided, since the lowest states are too close to rank with confidence.", "Any gap is under 0.05 eV. Its Fermi level lies less than 0.1 eV above a gap of about 1.1 eV, with 1 electron between them for every 19 atoms, and less than 0.1 eV below a gap of about 5.5 eV, with 2 holes between them for every 19 atoms. The crystal's carriers and moments are those of holes in its anions' p bands. A functional without exact exchange spreads such holes too far, and so can a hybrid on the same symmetric structure. A real crystal would probably trap them, on single anions or in bonds between two, and not be a magnetic metal."]}, "run_times": {"relaxation_and_ground_state": ["The learned potential PET-MAD, first guess at the structure, which DFT may not use (19 atoms): 10 s on 4 vCPUs (AMD EPYC).", "Our DFT code, r²SCAN single point, 3 runs (19 atoms): from 14 s (54 k-points, light settings) to 22 s (3×3×3 k-mesh, spin-polarised) on 4 vCPUs (Intel Xeon), summing to 57 s.", "Our DFT code, r²SCAN single point, 12 runs (spin-polarised): from 7 s (19 atoms, 4×4×4 k-mesh, light settings) to 2.0 min (19 atoms, 250 k-points) on 16 vCPUs (Intel Xeon), summing to 7.6 min.", "Our DFT code, r²SCAN relaxation, 2 runs (19 atoms, spin-polarised): 14 s (54 k-points, 5 steps) and 30 s (100 k-points, 7 steps) on 16 vCPUs (Intel Xeon).", "Our DFT code, r²SCAN single point, 5 runs (spin-polarised, light settings): from 28 s to 1.7 min (both of those: 19 atoms, 54 k-points) on 16 vCPUs (Intel Xeon), summing to 5.1 min.", "Our DFT code, r²SCAN single point with band energies, 2 runs (19 atoms, 250 k-points, spin-polarised): 25 s (bands at 111 k-points) and 30 s (bands at 22 k-points) on 16 vCPUs.", "Our DFT code, r²SCAN single point with density of states (19 atoms, 54 k-points, 432-point k-mesh for the density of states, spin-polarised): 23 s on 16 vCPUs (AMD EPYC).", "Our DFT code, r²SCAN+SOC single point with density of states (19 atoms, 54 k-points, 432-point k-mesh for the density of states): 11 min on 16 vCPUs (Intel Xeon).", "Together these used 7.0 vCPU-hours."]}}